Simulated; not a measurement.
{"guest": "Br", "face": "W(100)", "about": "Br in place of W, from the face inwards. That bears on whether it gathers at the face of a growing film of W, or is buried in it.", "method": "Plane-wave PAW DFT in VASP 6.6.1, with its usual datasets at 450 eV. rev-vdW-DF2 made the structures, from the proposals of the learned potential PET-MAD. RPBE, BEEF-vdW and r²SCAN+rVV10 are single points on those, with all lengths scaled to each one's own lattice. The face is an ideal one, in a small cell with no other defect, and energies are electronic unless they say otherwise. The slab is W56, 9.4 Å thick with its lowest 16 atoms held, in a cell of 0.81 nm² by 23 Å. Its k-mesh is 3×3 for structures and 4×4 shifted for energies, which are extrapolated from a Gaussian smearing of 0.2 eV, and have a dipole correction. The slab's runs have no spin, and each state was tested for a magnet from one start in rev-vdW-DF2. Against rev-vdW-DF2's, lengths are +0.8% in RPBE, +0.5% in BEEF-vdW, -0.1% in r²SCAN+rVV10. The guest is counted from HBr less ½ H2, in the gas, and the atom that it replaces from solid W.", "search": "One W atom was replaced in each of 4 of its planes. At each site, PET-MAD relaxed 32 starts up to 1.5 Å off the site, and DFT the lowest one or two that stayed within 2.4 Å of it and left the other atoms on theirs. Any structure in which whole planes of the film had slid was set aside, even if lower, since these values are for the unfaulted film. The guest may be lower between the atoms, on top of the face, or where a neighbour has filled the site, none of which is sought here, and nor is any barrier.", "known_errors": ["Our check against measurements, mostly quoted ones, had only lone atoms in pure metals, with no halogen and only two on a lattice site. It added the interstitials' zero-point energies. For the deepest H's energy against the enthalpy of solution in the bulk, in 14 cases (H), rev-vdW-DF2 was off by a mean 0.11 eV (24% of their mean size), and by 21% in the changes between them, which met our mark. The first figure is 42% in RPBE, 52% in BEEF-vdW and 23% in r²SCAN+rVV10. For the face's state against the deepest, beside the enthalpy of segregation, in 15 cases (C, S, Si and H), rev-vdW-DF2 was off by a mean 0.29 eV (23% of their mean size), and by 56% in the changes between them, which missed our mark. The first figure is 25% in RPBE, 25% in BEEF-vdW and 30% in r²SCAN+rVV10. Those on a lattice site were off by 0.70 eV (50%) and 0.75 eV (79%), against measurements that we had marked beforehand as weak.", "In random samples, the differences between a case's states and tops moved by a mean 0.01 eV (1% of their mean size) and at most 0.10 eV, in 174 cases, with two more k-points each way in rev-vdW-DF2. Lone atoms' formation energies then moved by a mean 0.01 eV (1% of their mean size) and at most 0.14 eV, in 171 cases. The Bader charges' grid wasn't tested.", "Our DFT code, a second code with its own datasets, differed on the energies between states and tops by a mean 0.02 eV (1% of their mean size) and at most 0.14 eV, in 122 cases, and in r²SCAN+rVV10 by a mean 0.02 eV (1% of their mean size) and at most 0.15 eV, in 122 cases. It didn't repeat the formation energies.", "On lattice sites, a larger slab moved those differences in rev-vdW-DF2 by a mean 0.11 eV (13% of their mean size) and at most 0.53 eV, in 18 cases, and the formation energies by a mean 0.09 eV (5% of their mean size) and at most 0.59 eV, in 20 cases.", "Between the atoms, a larger slab moved those differences in rev-vdW-DF2 by a mean 0.08 eV (4% of their mean size) and at most 0.37 eV, in 9 cases, and the formation energies by a mean 0.05 eV (4% of their mean size) and at most 0.20 eV, in 9 cases.", "With three times the starts, on the same potential, 1 of 119 states and 1 of 15 tops were new or over 0.05 eV lower."], "sites": [{"site_under_the_outermost_atoms_Å": 0.0, "outcome": "No minimum was found with the guest on that site. DFT's starts ended 2 with the guest over 2.4 Å from the site."}, {"site_under_the_outermost_atoms_Å": 1.5, "outcome": "No minimum was found with the guest on that site. DFT's starts ended 1 with one of the film's atoms moved by over 1.5 Å and 1 with the guest over 2.4 Å from the site."}, {"site_under_the_outermost_atoms_Å": 3.1, "the_guest_lies": "in the site", "formation_energy_eV": {"rev-vdW-DF2": 4.58, "RPBE": 5.41, "BEEF-vdW": 5.14, "r²SCAN+rVV10": 5.35, "range": "0.83 eV, 16% of their mean size", "signs": "agree"}, "energy_over_that_at_4.6_Å_eV": {"rev-vdW-DF2": -0.6, "RPBE": -0.56, "BEEF-vdW": -0.57, "r²SCAN+rVV10": -0.6, "range": "0.04 eV, 7% of their mean size", "signs": "agree"}, "in_rev-vdW-DF2": {"move_off_the_site_Å": 0.23, "height_over_the_clean_face's_outermost_atoms_Å": -3.3, "nearest_neighbours_Å": {"W": [2.61, 2.64, 2.64, 2.66, 2.84, 2.92, 2.92, 2.99, 3.0]}, "bader_charge_e": -0.56, "largest_move_of_a_film_atom_Å": 0.08, "it_and_its_neighbours_Å": "Br 0.00 0.00 -3.30; W -2.23 0.00 -4.65; W 0.03 -2.27 -4.65; W 0.03 2.27 -4.65; W 2.30 0.00 -4.64; W -2.16 0.00 -1.46; W 0.01 -2.24 -1.44; W 0.01 2.24 -1.44; W 0.04 0.00 -6.29; W 2.35 0.00 -1.44"}}, {"site_under_the_outermost_atoms_Å": 4.6, "the_guest_lies": "in the site", "formation_energy_eV": {"rev-vdW-DF2": 5.18, "RPBE": 5.96, "BEEF-vdW": 5.71, "r²SCAN+rVV10": 5.95, "range": "0.78 eV, 14% of their mean size", "signs": "agree"}, "in_rev-vdW-DF2": {"move_off_the_site_Å": 0.24, "height_over_the_clean_face's_outermost_atoms_Å": -4.41, "nearest_neighbours_Å": {"W": [2.58, 2.64, 2.64, 2.7, 2.87, 2.91, 2.91, 2.95, 3.04]}, "bader_charge_e": -0.56, "largest_move_of_a_film_atom_Å": 0.1, "it_and_its_neighbours_Å": "Br 0.00 0.00 -4.41; W 2.19 0.00 -3.05; W -0.03 -2.26 -3.05; W -0.03 2.26 -3.05; W -2.34 0.00 -3.05; W 2.21 0.00 -6.24; W -0.05 -2.26 -6.24; W -0.05 2.26 -6.24; W -2.32 0.00 -6.24; W -0.10 0.00 -1.37"}}], "doubts": ["Some of these results are doubtful; see the notes after them."], "notes_on_the_results": {"doubts": ["The state at 4.6 Å may be a magnet, as its test with spin gave no usable energy."]}, "run_times": ["rev-vdW-DF2 single points on a crystal at several volumes in VASP (1 atoms): 403 s on 16 vCPUs (AMD EPYC).", "RPBE single points on a crystal at several volumes in VASP (1 atoms): 21 s on 16 vCPUs (AMD EPYC).", "BEEF-vdW single points on a crystal at several volumes in VASP (1 atoms): 228 s on 16 vCPUs (Intel Xeon).", "r²SCAN+rVV10 single points on a crystal at several volumes in VASP (1 atoms): 94 s on 16 vCPUs (AMD EPYC).", "a search with the learned potential PET-MAD, 5 runs (56 atoms): 51 to 100 s each on 16 vCPUs (AMD EPYC).", "rev-vdW-DF2 relaxation of a slab in VASP, with the learned potential PET-MAD choosing the steps, 8 runs (56 atoms): 1,185 to 4,234 s each on 16 vCPUs (AMD EPYC, Intel Xeon).", "rev-vdW-DF2 single point on a slab in VASP, with Bader's charges by critic2, 3 runs (56 atoms): 825 to 1,252 s each on 16 vCPUs (AMD EPYC, Intel Xeon).", "RPBE, BEEF-vdW and r²SCAN+rVV10 single points on a slab in VASP, 3 runs (56 atoms): 2,859 to 5,602 s each on 16 vCPUs (AMD EPYC).", "rev-vdW-DF2 test for spin in VASP, 3 runs (56 atoms): 1,741 to 2,908 s each on 16 vCPUs (AMD EPYC).", "rev-vdW-DF2 relaxation of a molecule, and its single points in four functionals, in VASP, 2 runs (2 atoms): 132 to 145 s each on 16 vCPUs (AMD EPYC)."]}